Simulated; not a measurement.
{"formula": "Ta4AlC3", "space_group": "P6_3/mmc", "property": "the elastic constants, and the bulk, shear and Young's moduli", "method": {"name": "small strains, starting from the crystal as relaxed in rVV10", "program": "VASP 6.6.1", "run_in": "rVV10", "as_run": ["VASP strained the relaxed crystal, in rVV10."], "in_general": "The cell is strained slightly along each independent direction, its atoms are relaxed, and the elastic constants are read from the stresses, in the ground state's own method and magnetic order. The moduli are Hill's means for a dense polycrystal at 0 K. They say how a perfect crystal gives at first, and nothing of when it yields or breaks. Our DFT code, VASP or ABINIT gives the forces and stresses, and our own scripts fit the constants to them. Outside our DFT code they also relax the atoms, and they correct VASP's stress for its cutoff.", "caveats": ["Two forms have this group. This is α, of the Ti₄AlN₃ type, and β is calculated apart."]}, "notes": ["VASP strained the relaxed crystal, in rVV10."], "caution": "Some of these results are doubtful; see the notes after them.", "values": {"bulk_modulus_in_GPa": 231, "shear_modulus_in_GPa": 146, "Young's_modulus_in_GPa": 362}, "structure": {"cell": {"a": 3.156, "c": 24.352}, "sites": [["Ta", "4e", 0, 0, 0.1579], ["Ta", "4f", "1/3", "2/3", 0.0554], ["Al", "2c", "1/3", "2/3", 0.25], ["C", "2a", 0, 0, 0], ["C", "4f", "1/3", "2/3", 0.6082]], "relaxed_in": "rVV10", "starting_structure": "a measured one from the Crystallography Open Database"}, "notes_on_the_results": {"notes": ["Elastic constants in GPa (atoms relaxed under strains of about 2%, x along a and y in the plane of a and b): C₁₁ = 423, C₁₂ = 147, C₁₃ = 145, C₃₃ = 365, C₄₄ = 171.", "A polycrystal, by Hill's mean: bulk modulus 231 GPa, shear modulus 146 GPa, Young's modulus 362 GPa, Poisson's ratio 0.24.", "A strain moves atoms by up to 0.06 Å, so a constant may depend on the strain's size."]}, "run_times": {"this_calculation": ["The learned potential PET-OMat, finite-difference Hessian to precondition DFT's relaxation, 5 runs (16 atoms): 8 to 11 s each on 4 vCPUs (Intel Xeon), summing to 49 s.", "VASP, rVV10 relaxation in a fixed cell for the elastic constants, 5 runs (16 atoms, 972 k-points): from 6.3 min (3 steps) to 31 min (4 steps) on 32 vCPUs (AMD EPYC), summing to 71 min.", "VASP, rVV10 single point for the elastic constants (16 atoms, 972 k-points): 3.2 min on 32 vCPUs (AMD EPYC).", "Together these used 40 vCPU-hours."]}}